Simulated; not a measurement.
{"material": "amorphous Zr₆₅Ta₂₉La₆ oxide", "family": "amorphous high-κ oxides", "design": {"base": "Zr", "second": "Ta", "second_percent": 29, "third": "La", "third_percent": 6, "fourth": null, "fourth_percent": 0, "nitrogen": 0}, "nominal_atomic_percent": {"La": 1.93, "O": 67.9, "Ta": 9.31, "Zr": 20.87}, "method": "One cell of this glass, which learned potentials quenched from the melt and DFT then relaxed. One cell's values scatter about the glass's. Springs kept the hot anions from pairing. So fast a quench leaves more disorder than a real glass has, and the composition may really crystallise or unmix. VASP then calculated the cells in r²SCAN+rVV10 at one k-point, without spin. A cell counts as relaxed if no force is over 0.15 eV/Å. A learned potential proposes how the ions follow a strain or a field, and directions in which it slides are pinned. That can leave one cell's modulus a fifth too high. The moduli are Voigt's averages, an upper bound. Neighbours are counted within 1.32 times the cation's usual distance to its three nearest anions, and their means are over the cations. The mean bond length averages each kind of bond's median. The formation energy is from the elements' crystals and molecules, whose runs had their own cutoff and k-meshes, with no correction. The electrons' responses are plain r²SCAN's. The spectrum is of independent electrons on a finer mesh, with the empty bands raised by HSE06's shift. Tauc's line is fitted where α is 30,000 to 200,000 per cm, and no gap is given where it ends well below the cells' lowest transitions. The index is at 633 nm, from ε∞ in a finite field, with that spectrum's dispersion.", "check_against_measurements": {"summary": "Against measurements on dense films and bulk glasses of oxides and oxynitrides, this method's mean error, and its root-mean-square error in a change, were: density 1% low and 5% (45 cases); Young's modulus 18% low and 21% (29 cases); index 1% high and 3% (34 cases); dielectric constant κ 3% low and 37% (76 cases); Tauc gap 13% low and 23% (31 cases, and 1 with no value). Over amorphous materials of all sorts, they were 1% high and 2% for 50 bond lengths, and 1% high and 13% for 53 coordination numbers. No formation energy or thermal conductivity was compared.", "properties": {"density": {"bar": "met", "least_change_taken_as_resolved": "12%"}, "Young's modulus": {"bar": "missed, with an error in a change of 21% (23% among films), against a bar of 11% and 64% for predicting no change", "least_change_taken_as_resolved": "26%"}, "refractive index": {"bar": "missed, with an error in a change of 4.1% among films, against a bar of 3.5% and 19% for predicting no change", "least_change_taken_as_resolved": "7%"}, "dielectric constant κ": {"bar": "missed, with an error in a change of 37% (45% among films), against a bar of 15% and 90% for predicting no change", "least_change_taken_as_resolved": "57%"}, "Tauc gap": {"bar": "missed, with an error in a change of 23%, against a bar of 9% and 39% for predicting no change", "least_change_taken_as_resolved": "26%"}, "mean bond length": {"bar": "missed, with an error in a change of 2.7% among films, against a bar of 2% and 22% for predicting no change", "least_change_taken_as_resolved": "4%"}, "mean coordination number": {"bar": "missed, with an error in a change of 13% (15% among films), against a bar of 10% and 69% for predicting no change", "least_change_taken_as_resolved": "17%"}}}, "known_limit": "In the comparison with measurements, five of nine films with much La or Zr had a calculated κ of 1.6 to 1.8 times the measured one, though two of LaLuO₃ had a third too little. So a rise in κ that comes from adding either may not be real.", "atoms_in_the_cell": {"La": 1, "O": 66, "Ta": 9, "Zr": 21}, "density_g_per_cm3": 6.2, "youngs_modulus_gpa": 106.884, "mean_coordination": 6.161, "mean_bond_length_angstrom": 2.093, "formation_energy_ev_per_atom": -3.45, "static_dielectric_constant": 23.146, "refractive_index": 2.155, "tauc_gap_ev": 4.935, "bulk_modulus_gpa": 110.512, "shear_modulus_gpa": 39.918, "electronic_dielectric_constant": 4.475, "hse06_gap_between_levels_at_gamma_ev": 4.91, "failures": [], "structure_from_the_learned_potential": {"cubic_cell_side_angstrom": 10.965, "positions_angstrom": {"La": [[6.441, 1.884, 0.568]], "O": [[7.105, 5.524, 4.416], [10.016, 3.762, 7.808], [4.494, 3.568, 10.473], [2.037, 2.696, 5.93], [1.124, 9.135, 9.918], [2.397, 0.484, 9.256], [10.475, 4.18, 10.909], [2.575, 1.924, 0.591], [1.547, 6.725, 4.769], [7.521, 9.817, 4.899], [0.301, 2.886, 3.707], [10.917, 1.484, 1.438], [8.465, 0.591, 0.525], [0.972, 8.614, 7.434], [9.043, 7.227, 3.606], [2.463, 10.074, 1.41], [7.894, 1.108, 2.994], [3.864, 6.595, 3.01], [4.012, 2.647, 7.794], [5.091, 2.346, 5.006], [7.038, 4.014, 10.792], [9.113, 3.983, 2.105], [3.053, 4.193, 4.052], [7.104, 6.482, 10.219], [7.407, 7.003, 6.991], [4.388, 5.05, 6.207], [7.539, 5.898, 1.861], [4.177, 10.39, 7.313], [4.924, 10.524, 4.507], [5.465, 7.873, 5.601], [1.052, 6.496, 10.183], [1.018, 6.054, 7.637], [6.268, 5.098, 8.338], [7.664, 3.669, 6.564], [10.509, 0.141, 3.877], [1.778, 3.353, 9.274], [8.999, 8.864, 9.343], [9.698, 10.897, 7.558], [1.213, 0.082, 6.216], [1.79, 7.308, 1.75], [10.807, 0.539, 9.721], [2.706, 9.416, 4.179], [2.112, 4.321, 1.745], [7.697, 1.006, 5.947], [9.308, 5.712, 9.214], [0.146, 5.397, 2.993], [9.482, 7.149, 0.818], [3.414, 7.692, 7.152], [10.199, 1.742, 5.806], [9.643, 5.756, 5.791], [4.796, 0.977, 10.094], [9.639, 8.578, 5.81], [4.735, 9.294, 2.064], [4.822, 1.143, 2.348], [8.009, 1.732, 9.0], [5.723, 8.26, 8.556], [6.988, 8.703, 0.546], [6.762, 10.272, 9.514], [4.021, 6.064, 9.112], [10.729, 9.933, 1.099], [3.646, 8.612, 10.174], [8.713, 9.534, 2.527], [4.977, 6.294, 0.741], [2.467, 1.235, 3.508], [6.528, 7.773, 3.192], [5.256, 3.814, 2.292]], "Ta": [[2.094, 5.744, 3.235], [3.851, 3.302, 6.004], [3.295, 2.292, 9.58], [5.443, 5.217, 10.098], [7.958, 7.919, 1.98], [3.582, 10.568, 2.945], [7.268, 8.307, 9.675], [0.898, 1.57, 4.906], [9.503, 0.259, 2.151]], "Zr": [[8.354, 5.256, 7.451], [0.331, 8.005, 0.485], [8.644, 5.163, 0.185], [0.185, 7.158, 6.13], [5.201, 6.594, 7.272], [0.286, 4.732, 9.067], [1.265, 0.289, 0.246], [0.776, 10.541, 8.089], [3.73, 7.92, 1.175], [6.462, 0.824, 4.423], [5.734, 5.681, 2.882], [4.696, 10.133, 9.159], [9.048, 5.264, 3.728], [8.796, 2.232, 7.226], [3.484, 2.835, 2.425], [7.565, 7.817, 5.104], [8.809, 0.031, 9.561], [2.178, 7.523, 8.813], [9.33, 10.574, 5.537], [0.152, 3.55, 1.799], [3.92, 9.151, 5.765]]}}, "structure_relaxed_by_dft": {"cubic_cell_side_angstrom": 10.827, "positions_angstrom": {"La": [[6.415, 1.949, 0.634]], "O": [[6.944, 5.59, 4.594], [9.698, 3.74, 7.92], [4.45, 3.546, 10.401], [1.937, 2.823, 5.895], [1.211, 9.093, 9.759], [2.268, 0.593, 9.131], [10.347, 4.19, 10.715], [2.634, 1.863, 0.595], [1.478, 6.696, 4.653], [7.385, 9.75, 4.709], [0.152, 2.873, 3.697], [10.812, 1.423, 1.455], [8.366, 0.702, 0.598], [1.02, 8.51, 7.286], [8.789, 7.211, 3.434], [2.366, 9.918, 1.451], [7.84, 1.152, 3.048], [3.731, 6.695, 3.012], [4.065, 2.568, 7.693], [4.995, 2.365, 4.906], [6.919, 4.005, 10.547], [8.938, 3.835, 1.993], [3.074, 4.261, 3.953], [7.024, 6.578, 10.601], [7.464, 7.121, 7.058], [4.41, 5.006, 6.124], [7.384, 5.692, 2.001], [4.22, 10.115, 7.396], [4.78, 10.435, 4.528], [5.407, 7.858, 5.562], [0.994, 6.416, 9.953], [0.991, 5.92, 7.465], [6.289, 5.238, 8.349], [7.393, 3.459, 6.676], [10.374, 0.113, 3.899], [1.884, 3.331, 9.123], [9.405, 8.515, 9.425], [9.543, 10.67, 7.534], [1.361, 0.118, 6.149], [1.654, 7.21, 1.627], [10.59, 0.533, 9.619], [2.623, 9.302, 4.085], [2.054, 4.276, 1.688], [7.545, 0.964, 5.976], [8.869, 5.965, 9.021], [0.052, 5.339, 2.897], [9.322, 6.945, 0.899], [3.357, 7.518, 7.005], [10.064, 1.713, 5.928], [9.484, 5.647, 5.623], [4.885, 0.821, 9.944], [9.446, 8.464, 5.72], [4.726, 9.36, 1.932], [4.831, 1.191, 2.419], [7.729, 1.422, 9.075], [5.685, 7.761, 8.799], [7.294, 8.949, 0.019], [7.173, 9.627, 8.473], [3.837, 5.88, 8.974], [10.509, 9.791, 1.013], [3.662, 8.52, 10.025], [8.412, 9.383, 2.306], [4.766, 6.257, 0.786], [2.425, 1.309, 3.494], [6.307, 7.687, 2.975], [5.273, 3.827, 2.264]], "Ta": [[1.983, 5.785, 3.073], [3.789, 3.291, 5.954], [3.377, 2.161, 9.477], [5.302, 5.249, 10.058], [7.632, 7.794, 1.612], [3.522, 10.516, 2.928], [7.667, 7.69, 9.076], [0.833, 1.607, 4.912], [9.347, 0.195, 2.176]], "Zr": [[8.224, 5.103, 7.214], [0.133, 7.925, 0.273], [8.495, 5.049, 0.248], [0.166, 7.078, 6.04], [5.152, 6.549, 7.181], [0.427, 4.613, 8.926], [1.257, 0.28, 0.216], [0.753, 10.417, 7.998], [3.595, 7.969, 1.172], [6.349, 0.848, 4.382], [5.545, 5.674, 3.046], [5.135, 9.779, 9.054], [8.876, 5.252, 3.572], [8.566, 2.05, 7.404], [3.494, 2.883, 2.422], [7.471, 7.777, 4.966], [8.673, 10.534, 9.667], [2.244, 7.453, 8.712], [9.149, 10.466, 5.524], [0.128, 3.452, 1.75], [3.766, 9.072, 5.727]]}}, "run_times": ["melt and quench on the learned potential PET-MAD-S 1.6 (with VASP's single points, to correct its pressure), 6 runs (97 to 103 atoms): 6,310 to 9,721 s each on 4 vCPUs (AMD EPYC).", "r²SCAN+rVV10 relaxation in VASP, 6 runs (97 to 103 atoms): 1,111 to 4,047 s each on 16 vCPUs (AMD EPYC, Intel Xeon).", "r²SCAN response to a field in VASP, 4 runs (97 to 103 atoms): 1,891 to 4,291 s each on 16 vCPUs (AMD EPYC, Intel Xeon).", "r²SCAN+rVV10 force constants in VASP, 4 runs (97 to 103 atoms): 681 to 1,149 s each on 16 vCPUs (AMD EPYC, Intel Xeon).", "r²SCAN+rVV10 elastic constants in VASP, 6 runs (97 to 103 atoms): 666 to 3,543 s each on 16 vCPUs (AMD EPYC, Intel Xeon).", "HSE06 levels in VASP, 4 runs (97 to 103 atoms): 261 to 406 s each on 16 vCPUs (AMD EPYC, Intel Xeon).", "r²SCAN optical spectrum in VASP, 4 runs (97 to 103 atoms): 1,055 to 1,449 s each on 16 vCPUs (AMD EPYC).", "r²SCAN response to a field in VASP (again, by damped steps, as the Born charges had missed their sum rule) (97 atoms): 2,878 s on 16 vCPUs (Intel Xeon)."]}